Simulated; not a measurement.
{"property": "capture of carriers at a defect's level", "host": "rock-salt MgO", "formula": "MgO", "space_group": "Fm-3m", "defect": "C on a site of O", "symbol": "C_O", "level": "(0/-1)", "series": ["Capture at the levels of C_O in rock-salt MgO", "Capture at the (0/-1) level of C_O in rock-salt MgO, alone and with a neighbouring defect", "Capture at the (0/-1) level of defects on a site of O in rock-salt MgO", "Capture at the (0/-1) level of C on an anion's site, in several hosts"], "method": "Every value is calculated by DFT, and not measured, in our plane-wave PAW DFT code. Each is under its method's name: the screened hybrid HSE06; DD-r²SCAN, which is r²SCAN with a share of 1/ε∞ = 0.333 of unscreened exact exchange; the middle-range hybrid HISS; or plain r²SCAN, whose gap is too narrow. The cell has 160 sites, on r²SCAN's lattice, with one mean-value k-point and smooth cutoffs centred on 510 eV (HSE06 and HISS) and 540 eV (DD-r²SCAN and r²SCAN). Each charge's start came from a search of many sites, shapes and spins in r²SCAN and HSE06. HSE06 relaxed those starts. To find two states that a downhill path joins, one charge's structure is then given the other charge and relaxed. Each method relaxed both states at those spins, and followed each along the line through the minima, with closed shells kept unpolarised. Lower electronic states were searched for at both minima's structures, and not at the other points. The points take a looser SCF tolerance than the default, which moved a test's energy by under 0.2 meV. Where the carrier leaves its orbital on the defect, the difference of the two curves is extended as a straight line. Levels have Kumagai and Oba's correction (Phys. Rev. B 89, 195205), and count from that method's own band edges. The ions beyond the cell are added, as a second vibration that a point charge displaces, to the relaxation energies, Huang–Rhys factors, light, barriers and cross-sections. Cross-sections follow Alkauskas, Yan and Van de Walle (Phys. Rev. B 90, 075202), on each method's anharmonic curves. All take HSE06's electron–phonon coupling with the bands within 26 meV of the edge, uncorrected for the cell's charge, and a point charge's Sommerfeld factor at HSE06's harmonic mean mass. That analysis is by our own code. There is no spin–orbit coupling, dispersion term, vibrational entropy or narrowing of the gap by vibrations.", "lab_check": {"result": "This kind missed most of the marks that were set before it was compared with measurements. Only its levels passed. The figures are HSE06's, mostly for Si, Ge and GaN, and no gate oxide or silicon nitride was checked.", "levels": "Passed in HSE06 and DD-r²SCAN, and missed in the other two. 55 of 57 were found, and missed by 0.13 eV on average (10% of the gap), and by up to 0.67. DD-r²SCAN's missed by 0.13, HISS's by 0.18 and r²SCAN's by 0.28. Differences within a host missed by 0.14 eV, which is 90% of their mean size, though those over 0.2 eV had the right sign in 93% of pairs. The only three in oxides (Ga₂O₃ and ZnO) were all about 0.4 eV too shallow (34 to 71% of their depth). HSE06's gaps of GaN and AlN are 8% too narrow, and the other hybrids' 5 to 16% too wide. Oxides' gaps may be further off.", "relaxation_energies": "Missed. 20 were too large by 0.17 eV on average (53% of the measured mean), as an offset and not a factor, and the other hybrids' were larger still. In GaN about 0.07 eV of that comes from how the measured ones are defined. Changes within a host were good to 28%, and those over 0.1 eV had the right sign in 96% of pairs. Ten phonon energies were 37% too low, largely as they leave out the ions beyond the cell.", "light": "Missed. All 16 energies were too low, by 0.45 eV on average (17%; DD-r²SCAN's missed by 12% and HISS's by 11%) and by up to 1.3 in ZnO, though changes over 0.2 eV within a host all had the right sign. Ten widths in GaN were within 11% on average, but their order was unreliable.", "cross_sections": "Missed badly. 30 of 44 got a value. The 16 that release under three times their relaxation energy were off by a median factor of 10, and by up to 10⁵. The other 14 were off by a median factor of about 6,000, and by up to 10¹⁰ or more, nearly all too low, as were all 7 at attractive centres.", "barriers": "Missed. The cross-sections' own had a value for only 11, which missed by 0.02 eV on average, or as much as their size. Of the 16 classical barriers on the curves, 8 were under 0.1 eV, and the rest were 0.12 to 2.3 eV. So a high barrier or a small cross-section here doesn't show that the real capture is slow."}, "known_error": "A random sample, of 69 levels of 25 defects, was repeated in HSE06 in a cell about twice as large, at one k-point. In gaps over 2 eV the levels moved by 0.3% of the gap on average, the relaxation energies by 1.5% of their mean and the barriers by 5% of theirs. In narrower gaps those were 1.3%, 7% and 27%, the last mostly in a few cases. Cross-sections typically moved under twofold, but at worst by over 10⁵ (in Ge). By the later, fuller set of those repeats, about one in nine distances between the minima, and one in seven Huang–Rhys factors, moved by 10% or more. Searching 26 crossings in all coordinates changed their barriers by about 20% of their mean, and lowered 5 by over 0.1 eV. In a small cell, VASP's HSE06 repeated 172 sums of the two relaxation energies to 0.3% of their mean in the wider gaps, and to 0.5% in the narrower. In one more it ended in another electronic state, and was 55% higher. A barrier that rests on an extended curve is rough. Searching 47 defects again, with three times the random moves, found a state that was over 0.1 eV lower at 5 of their 154 stable charges (3%), all in oxides.", "definitions": "Q is the mass-weighted distance along the straight line from the higher charge's minimum (x = 0) to the lower's (x = 1). A charge's relaxation energy is its energy at the other's structure above its own minimum. Its phonon energy is from the cell's curvature along Q about that minimum, and its Huang–Rhys factor counts the phonons in its relaxation. A barrier on the curves is the least classical energy at which the two states meet, with the carrier at its band's edge. Tunnelling or a crossing off the line can make a real activation energy far lower, and a repulsive centre's field adds to it. Marcus's is (released − λ)²/4λ, for the mean relaxation energy λ, where the two are within twofold. A capture is inverted if it releases more than the final charge's relaxation energy. Light's energies are vertical ones, between the level and that band's edge. They're given where they lie in the gap and both charges keep the carrier on the defect, and don't show that it glows. A width is at half height, for a Gaussian. It takes one vibration along the line for all those in the cell, and so is narrower than they would give wherever soft and stiff ones both take part. A cross-section is for direct capture by many phonons alone, into one final structure, and is the coefficient over √(3kT/m), with the density-of-states mass. It leaves out capture through excited or hydrogen-like states, other vibrations, Auger capture and light, so a real one can be far larger. The carrier is taken to be in its band, though many oxides trap holes by themselves. A host's atom between the sites, with an empty site beside it, has sometimes just swung aside by about 1 Å, with its bonds whole. A small v is a vacancy.", "notes_with_values_in_HSE06_unless_they_name_another_method": ["Some of these results are doubtful; see the notes after them."], "band_gap_eV": {"HSE06": 6.54, "DD-r²SCAN": 8.62, "HISS": 7.81, "r²SCAN": 5.69}, "level_above_valence_band_eV": {"HSE06": 3.73, "DD-r²SCAN": 4.95, "HISS": 4.47, "r²SCAN": 3.03}, "distance_between_the_minima_u½Å": {"HSE06": 1.39, "DD-r²SCAN": 1.41, "HISS": 1.41, "r²SCAN": 1.37}, "longest_move_of_an_atom_Å": {"HSE06": 0.1, "DD-r²SCAN": 0.1, "HISS": 0.1, "r²SCAN": 0.1}, "part_of_each_relaxation_energy_from_ions_beyond_the_cell_eV": 0.42, "states": [{"charge": 0, "net_spin_μB": 2, "structure_in_HSE06": "One C lies on a 6-fold site of O, with 6 Mg at 2.18 Å.", "relaxation_is_a_rough_one_from_an_extended_curve_in": "DD-r²SCAN", "relaxation_energy_eV": {"HSE06": 1.19, "DD-r²SCAN": 1.26, "HISS": 1.27, "r²SCAN": 1.15}, "phonon_energy_meV": {"HSE06": 58, "DD-r²SCAN": 59, "HISS": 60, "r²SCAN": 57}, "Huang_Rhys_factor": {"HSE06": 18.0, "DD-r²SCAN": 19.0, "HISS": 19.0, "r²SCAN": 17.0}}, {"charge": -1, "net_spin_μB": 1, "structure_in_HSE06": "One C lies on a 6-fold site of O, with 6 Mg at 2.11 Å.", "relaxation_energy_eV": {"HSE06": 1.21, "DD-r²SCAN": 1.28, "HISS": 1.29, "r²SCAN": 1.18}, "phonon_energy_meV": {"HSE06": 59, "DD-r²SCAN": 61, "HISS": 61, "r²SCAN": 59}, "Huang_Rhys_factor": {"HSE06": 18.0, "DD-r²SCAN": 19.0, "HISS": 19.0, "r²SCAN": 18.0}}], "electron_capture": {"reaction": "C_O(0) + e⁻ → C_O(-1)", "centre": "neutral", "energy_released_eV": {"HSE06": 2.81, "DD-r²SCAN": 3.67, "HISS": 3.34, "r²SCAN": 2.67}, "barrier_rests_on_an_extended_curve_in": "HSE06, DD-r²SCAN, HISS and r²SCAN", "Marcus's_barrier_eV": {"HSE06": 0.54, "DD-r²SCAN": 1.13, "HISS": 0.82, "r²SCAN": 0.49}, "emitted_light_eV": {"HSE06": 1.6, "DD-r²SCAN": 2.39, "HISS": 2.05, "r²SCAN": 1.49}, "its_width_at_0_K_eV": {"HSE06": 0.68, "DD-r²SCAN": 0.7, "HISS": 0.7, "r²SCAN": 0.67}, "absorbed_light_that_frees_the_carrier_eV": {"HSE06": 4.0, "HISS": 4.61, "r²SCAN": 3.81}, "doubts_on_the_cross_section": "The coupling along the line is very weak, as it is where symmetry forbids it, so other vibrations, or a band just past the edge, may carry the capture. The coupling is that of one of several orbitals of nearly the same energy, so the carrier's own may differ.", "direct_multiphonon_cross_section_at_300_K_cm²": {"HSE06": "under 1e-24", "DD-r²SCAN": "under 1e-24", "HISS": "under 1e-24", "r²SCAN": 1.8e-24}, "in_HSE06": {"coupling_eV_per_u½Å": 0.0002, "coupling_taken_at": "C_O(0)", "Sommerfeld_factor_at_300_K": 1.0}}, "hole_capture": {"reaction": "C_O(-1) + h⁺ → C_O(0)", "centre": "attractive", "energy_released_eV": {"HSE06": 3.73, "DD-r²SCAN": 4.95, "HISS": 4.47, "r²SCAN": 3.03}, "barrier_rests_on_an_extended_curve_in": "HSE06, DD-r²SCAN, HISS and r²SCAN", "barrier_on_the_curves_eV": {"DD-r²SCAN": "over 2.5"}, "Marcus's_barrier_eV": {"HSE06": 1.33, "DD-r²SCAN": "over 2.5", "HISS": 1.99, "r²SCAN": 0.75}, "emitted_light_eV": {"HSE06": 2.54, "HISS": 3.2, "r²SCAN": 1.88}, "its_width_at_0_K_eV": {"r²SCAN": 0.65}, "absorbed_light_that_frees_the_carrier_eV": {"HSE06": 4.94, "DD-r²SCAN": 6.23, "HISS": 5.76, "r²SCAN": 4.2}, "doubts_on_the_cross_section": "In HSE06 the capture releases over three times its relaxation energy, where one vibration gives far too little, and other routes usually take over. The coupling is that of one of several orbitals of nearly the same energy, so the carrier's own may differ. An attractive centre often captures much faster through its hydrogen-like states.", "direct_multiphonon_cross_section_at_300_K_cm²": {"HSE06": 4.3e-24, "DD-r²SCAN": "under 1e-24", "HISS": "under 1e-24", "r²SCAN": 2e-20}, "in_HSE06": {"coupling_eV_per_u½Å": 0.015, "coupling_taken_at": "C_O(0)", "Sommerfeld_factor_at_300_K": 15.0, "coefficient_at_300_K_cm³_per_s": 3.3e-17, "cross_section_cm²": {"150 K": 1.8e-24, "450 K": 3e-23}, "its_activation_energy_near_300_K_eV": 0.09}}, "agreement_between_methods": {"the_level_lies": {"in the gap's upper half": "HSE06, DD-r²SCAN, HISS and r²SCAN"}, "the_lower_barrier_on_the_curves_is": {"the electron's": "HSE06, DD-r²SCAN, HISS and r²SCAN"}, "the_electron's_capture_is": {"inverted": "HSE06, DD-r²SCAN, HISS and r²SCAN"}, "the_hole's_capture_is": {"inverted": "HSE06, DD-r²SCAN, HISS and r²SCAN"}, "range_of_λ_among_the_hybrids_as_percent_of_its_mean": 7}, "atoms_in_HSE06": {"orbital_that_takes_the_carrier": "By Löwdin's projections at x = 0.5 and one k-point, which can make like atoms differ, it has 76% on C1 (mostly p), and 1% on the half of the atoms that is furthest from the defect.", "bonds_and_near_distances_that_change_most_Å_from_0_to_-1": ["Mg6–C1 2.179 → 2.111", "Mg5–C1 2.179 → 2.111", "Mg3–C1 2.178 → 2.111", "Mg4–C1 2.178 → 2.111", "Mg1–C1 2.178 → 2.111", "Mg2–C1 2.178 → 2.111"], "columns": "atom | place at x = 0, in Å from the defect's middle | move to x = 1, in Å | moments at x = 0 and 1, in μB | Bader charges likewise", "nearest_atoms": ["C1 | 0.00 0.00 0.00 | 0.00 0.00 0.00 | 1.22 0.59 | -1.71 -2.36", "Mg1 | 0.03 2.18 -0.04 | 0.00 -0.07 0.00 | 0.07 0.04 | 1.72 1.72", "Mg2 | -0.04 -0.03 2.18 | 0.07 0.00 -0.07 | 0.07 0.04 | 1.72 1.72", "Mg3 | -0.03 -2.18 0.03 | 0.00 0.07 0.00 | 0.07 0.04 | 1.72 1.72", "Mg4 | 2.18 0.03 -0.03 | -0.07 0.00 0.07 | 0.07 0.04 | 1.72 1.72", "Mg5 | 0.04 0.03 -2.18 | -0.07 0.00 0.07 | 0.07 0.04 | 1.72 1.72", "Mg6 | -2.18 -0.03 0.03 | 0.07 0.00 -0.07 | 0.07 0.04 | 1.72 1.72", "O1 | 2.10 0.00 2.10 | 0.07 0.00 0.07 | 0.04 0.00 | -1.73 -1.75", "O2 | -2.10 0.00 -2.10 | -0.07 0.00 -0.07 | 0.04 0.00 | -1.73 -1.75"]}, "curves_in_HSE06": {"columns": "x | Q in u½Å | the cell's energy in eV above its own minimum, of C_O(0) | of C_O(-1). Brackets mark a point that the curve leaves out, as one charge's electrons are changing their state there or before it, and a dash one that wasn't obtained.", "points": ["-1.84 | -2.56 | 2.598 | –", "-1.35 | -1.88 | 1.399 | –", "-0.88 | -1.23 | 0.600 | –", "-0.43 | -0.59 | 0.140 | (1.496)", "0.00 | 0.00 | 0.000 | 0.792", "0.25 | 0.35 | 0.048 | 0.448", "0.50 | 0.70 | 0.192 | 0.200", "0.75 | 1.05 | 0.433 | 0.050", "1.00 | 1.39 | (0.767) | 0.000", "1.42 | 1.98 | (1.432) | 0.143", "1.85 | 2.58 | (2.429) | 0.605", "2.29 | 3.19 | (3.745) | 1.406", "2.74 | 3.82 | (5.441) | 2.606"]}, "host_crystal": {"primitive_cell_Å": ["2.1019 -2.1019 0.0000", "-2.1019 0.0000 -2.1019", "2.1019 2.1019 0.0000"], "supercell_matrix": [[1, 4, 5], [-1, -2, 3], [3, -2, -1]], "nearest_image_Å": 12.6, "means_over_directions_in_r²SCAN": {"optical_permittivity": 3.01, "static_permittivity": 9.8, "mean_longitudinal_optical_phonon_meV": 89}, "masses_of_one_band_and_valley_in_HSE06": {"electron": {"density_of_states": 0.36, "harmonic_mean": 0.36}, "hole": {"density_of_states": 2.3, "harmonic_mean": 0.86}}}, "notes_on_the_results": {"notes_with_values_in_HSE06_unless_they_name_another_method": ["In HSE06 and HISS the carrier changes its orbital on the defect between the minima. The curves keep to one orbital, so barriers beyond that change are less sure."]}, "run_times": ["HSE06 relaxation and search for lower electronic states in our DFT code, 3 runs (160 atoms): 24 to 41 s each on one H100.", "HSE06 in our DFT code: both charges' relaxations, the points of both curves, and the searches for lower electronic states (160 atoms): 282 s on one H100.", "HSE06 relaxation of the perfect supercell, and band edges in the primitive cell, in our DFT code (160 atoms): 14 s on one H200.", "HSE06 electron–phonon couplings with the band edges in our DFT code (160 atoms): 164 s on one H100.", "DD-r²SCAN in our DFT code: both charges' relaxations, the points of both curves, and the searches for lower electronic states (160 atoms): 366 s on one H100.", "DD-r²SCAN relaxation of the perfect supercell, and band edges in the primitive cell, in our DFT code (160 atoms): 20 s on one H200.", "HISS in our DFT code: both charges' relaxations, the points of both curves, and the searches for lower electronic states (160 atoms): 351 s on one H100.", "HISS relaxation of the perfect supercell, and band edges in the primitive cell, in our DFT code (160 atoms): 35 s on one H200.", "r²SCAN in our DFT code: both charges' relaxations, the points of both curves, and the searches for lower electronic states (160 atoms): 1,545 s on 32 vCPUs (AMD EPYC 9755).", "r²SCAN relaxation of the perfect supercell, and band edges in the primitive cell, in our DFT code (160 atoms): 13 s on 32 vCPUs (AMD EPYC)."]}